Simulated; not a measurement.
{"material": "Cu(001) on MgB-ended MgB₂(10−14) (aluminium diboride structure)", "family": "metal films on borides", "design": {"metal": "Cu(001)", "substrate": "MgB2(10-14):MgB"}, "interface": "Cu(001) on MgB-ended MgB₂(10−14) (aluminium diboride structure)", "metal_structure": "fcc", "model": "A clean film on a clean face, at 0 K. It is strained to a common cell with at least six of its atoms to a layer, and never to a smaller one or a multiple of that, even where the two lattices match, so it usually meets the face at many different sites. The work of adhesion is the work to part them, or twice the metal's surface energy if that is less. The contact angle follows from it by the Young–Dupré equation.", "method": "r²SCAN+rVV10 with PAW at 450 eV, in the DFT code. The learned potential PET-MAD searched for the face's reconstruction and the film's placing, and DFT relaxed the lowest that it found, with the ceramic's lower half held and the film's outer layers rigid. There is no dipole correction. Each material's crystal and surface energy, and an insulator's band edges, were calculated once beforehand, and aren't among this design's timed runs.", "check_against_measurements": {"summary": "The work of adhesion was compared with published wetting, mostly read at second hand (Samsonov 1973, Passerone 2006 and 2007, and others). Nearly all is of liquid drops, whose works were divided by 0.78, the median ratio of the liquids' measured tensions to the calculated surface energies. On 18 pairs, changes were 1.21 J/m² off, against 1.36 for predicting none. All 18 were calculated to wet fully, though 13 were measured at over 90°, perhaps on oxidised faces. Each value is then twice the metal's surface energy, whatever the substrate. With one disputed pair, Cu on TiB₂, the method is no better than predicting no change. The height is unchecked. Those pairs are all on TiB₂, ZrB₂ and HfB₂, so the other borides are unchecked, as are films of Sb, Bi and compounds.", "properties": {"work of adhesion": {"bar": "missed, with an error in a change of 1.21 J/m² where at most 0.45 was allowed, and 55% of signs right where 80% were needed", "least_change_taken_as_resolved": "1.3 J/m²"}}}, "warnings": ["This face's ending names its highest atoms, or an ionic crystal's highest cation, which needn't make up its whole outer plane."], "caution": "Some of these results are doubtful; see the notes after them.", "work_of_adhesion_J_per_m2": 2.58, "work_to_part_J_per_m2": 2.58, "work_to_part_before_sides_relax_J_per_m2": 3.28, "work_to_part_by_PET_MAD_J_per_m2": 2.22, "given_back_as_sides_relax_J_per_m2": {"film": 0.46, "ceramic": 0.25}, "contact_angle_degrees": 74, "metal_surface_energy_J_per_m2": 2.02, "ceramic_surface_energy_mean_of_both_faces_J_per_m2": 2.19, "first_layer_above_highest_ceramic_atom_angstrom": 1.43, "first_layer_to_nearest_ceramic_atom": {"Cu–B": {"least_angstrom": 2.0, "mean_angstrom": 2.93, "film_atoms": 22, "film_atoms_near_the_least": 10, "near_means_within_angstrom": 0.35}, "Cu–Mg": {"least_angstrom": 2.36, "mean_angstrom": 2.8, "film_atoms": 22, "film_atoms_near_the_least": 12, "near_means_within_angstrom": 0.35}}, "in_the_top_angstrom_of_a_cell_of_the_bare_face": "2 Mg and 2 B", "area_angstrom2": 137.3, "film_principal_strains": [0.0315, -0.0458], "angle_as_laid_between_film_shortest_in_plane_bond_and_face_shortest_repeat_degrees": 12.1, "k_mesh": [2, 2, 1], "crystals": ["MgB₂ is indexed in P6/mmm, with a = 3.067 Å, c = 3.504 Å, as DFT relaxed it. It started from the Crystallography Open Database's entry 1000026, which PET-MAD relaxed first."], "structure_relaxed_by_PET_MAD": {"cell_angstrom": [[-8.336, 8.069, 0.0], [-5.899, -10.759, 0.0], [0.0, 0.0, 26.473]], "elements": ["B", "B", "B", "B", "B", "B", "B", "B", "Mg", "Mg", "Mg", "Mg", "B", "B", "B", "B", "B", "B", "B", "B", "Mg", "Mg", "Mg", "Mg", "B", "B", "B", "B", "B", "B", "B", "B", "Mg", "Mg", "Mg", "Mg", "B", "B", "B", "B", "B", "B", "B", "B", "Mg", "Mg", "Mg", "Mg", "B", "B", "B", "B", "B", "B", "B", "B", "Mg", "Mg", "Mg", "Mg", "B", "B", "B", "B", "B", "B", "B", "B", "Mg", "Mg", "Mg", "Mg", "B", "B", "B", "B", "B", "B", "B", "B", "Mg", "Mg", "Mg", "Mg", "B", "B", "B", "B", "B", "B", "B", "B", "Mg", "Mg", "Mg", "Mg", "B", "B", "B", "B", "B", "B", "B", "B", "Mg", "Mg", "Mg", "Mg", "B", "B", "B", "B", "B", "B", "B", "B", "Mg", "Mg", "Mg", "Mg", "Cu", "Cu", "Cu", "Cu", "Cu", "Cu", "Cu", "Cu", "Cu", "Cu", "Cu", "Cu", "Cu", "Cu", "Cu", "Cu", "Cu", "Cu", "Cu", "Cu", "Cu", "Cu", "Cu", "Cu", "Cu", "Cu", "Cu", "Cu", "Cu", "Cu", "Cu", "Cu", "Cu", "Cu", "Cu", "Cu", "Cu", "Cu", "Cu", "Cu", "Cu", "Cu", "Cu", "Cu", "Cu", "Cu", "Cu", "Cu", "Cu", "Cu", "Cu", "Cu", "Cu", "Cu", "Cu", "Cu", "Cu", "Cu", "Cu", "Cu", "Cu", "Cu", "Cu", "Cu", "Cu", "Cu", "Cu", "Cu", "Cu", "Cu", "Cu", "Cu", "Cu", "Cu", "Cu", "Cu", "Cu", "Cu", "Cu", "Cu", "Cu", "Cu", "Cu", "Cu", "Cu", "Cu", "Cu", "Cu"], "positions_angstrom": [[-11.643, 0.269, 5.5], [-10.168, 2.958, 5.5], [-8.694, 5.648, 5.5], [-13.118, -2.421, 5.5], [-10.912, 1.603, 5.5], [-9.437, 4.292, 5.5], [-7.962, 6.982, 5.5], [-12.387, -1.087, 5.5], [-10.002, -5.012, 6.702], [-8.527, -2.322, 6.702], [-7.052, 0.368, 6.702], [-5.577, 3.057, 6.702], [-13.17, -1.524, 6.947], [-11.695, 1.165, 6.947], [-10.22, 3.855, 6.947], [-8.746, 6.545, 6.947], [-13.295, -3.206, 7.169], [-11.82, -0.516, 7.169], [-10.346, 2.174, 7.169], [-8.871, 4.863, 7.169], [-6.954, -4.934, 7.467], [-5.479, -2.244, 7.467], [-4.004, 0.446, 7.467], [-8.429, -7.623, 7.467], [-11.824, -4.011, 7.817], [-10.349, -1.322, 7.817], [-8.874, 1.368, 7.817], [-7.4, 4.058, 7.817], [-10.391, -3.049, 8.002], [-8.916, -0.36, 8.002], [-7.441, 2.33, 8.002], [-5.966, 5.02, 8.002], [-5.398, -7.536, 8.265], [-3.923, -4.846, 8.265], [-2.448, -2.156, 8.265], [-0.973, 0.534, 8.265], [-8.839, -3.9, 8.505], [-7.364, -1.21, 8.505], [-5.89, 1.48, 8.505], [-4.415, 4.169, 8.505], [-8.851, -5.642, 8.795], [-7.376, -2.953, 8.795], [-5.901, -0.263, 8.795], [-4.426, 2.427, 8.795], [-12.255, -2.027, 9.152], [-10.78, 0.662, 9.152], [-9.306, 3.352, 9.152], [-7.831, 6.042, 9.152], [-7.342, -6.469, 9.34], [-5.867, -3.78, 9.34], [-4.392, -1.09, 9.34], [-2.918, 1.6, 9.34], [-5.867, -5.529, 9.618], [-4.393, -2.839, 9.618], [-2.918, -0.149, 9.618], [-7.342, -8.218, 9.618], [-10.802, -4.583, 9.905], [-9.319, -1.889, 9.913], [-7.841, 0.8, 9.924], [-6.373, 3.483, 9.919], [-4.403, -6.33, 10.215], [-2.931, -3.642, 10.228], [-1.455, -0.952, 10.215], [-5.878, -9.019, 10.207], [-14.226, -2.694, 10.498], [-12.751, -0.002, 10.497], [-11.28, 2.684, 10.525], [-9.806, 5.371, 10.53], [-7.828, -4.464, 10.688], [-6.359, -1.765, 10.696], [-4.871, 0.918, 10.705], [-9.298, -7.161, 10.693], [-12.756, -3.504, 11.065], [-11.278, -0.818, 11.05], [-9.808, 1.873, 11.086], [-8.339, 4.562, 11.107], [-11.283, -2.574, 11.323], [-9.8, 0.111, 11.33], [-8.314, 2.806, 11.356], [-6.85, 5.499, 11.349], [-6.333, -7.015, 11.577], [-4.887, -4.315, 11.539], [-3.412, -1.626, 11.534], [-1.908, 1.06, 11.565], [-9.792, -3.406, 11.758], [-8.3, -0.719, 11.794], [-6.807, 1.976, 11.812], [-5.358, 4.67, 11.767], [-9.768, -5.176, 11.988], [-8.302, -2.473, 12.047], [-6.798, 0.225, 12.078], [-5.328, 2.893, 12.044], [-13.209, -1.462, 12.438], [-11.729, 1.18, 12.48], [-10.254, 3.856, 12.491], [-8.762, 6.582, 12.44], [-8.266, -5.998, 12.596], [-6.812, -3.294, 12.615], [-5.323, -0.588, 12.627], [-3.815, 2.093, 12.638], [-6.838, -5.014, 12.893], [-5.388, -2.304, 12.902], [-3.865, 0.36, 12.904], [-8.272, -7.716, 12.943], [-11.72, -4.056, 13.192], [-10.236, -1.421, 13.128], [-8.699, 1.238, 13.106], [-7.216, 3.949, 13.175], [-5.366, -5.804, 13.517], [-3.918, -3.071, 13.483], [-2.366, -0.41, 13.446], [-6.778, -8.484, 13.587], [-5.335, -7.52, 13.824], [-4.118, -4.671, 13.861], [-2.703, -1.997, 13.886], [-0.971, 0.543, 13.806], [-8.826, -4.049, 13.76], [-7.292, -1.333, 13.873], [-5.682, 1.342, 14.0], [-4.323, 4.085, 13.761], [-8.649, 3.818, 15.364], [-11.063, 4.424, 15.214], [-12.527, 2.022, 15.314], [-12.004, -0.343, 14.921], [-13.393, -2.411, 15.129], [-13.379, -4.851, 15.187], [-11.992, 7.997, 15.117], [-13.368, 5.772, 15.19], [-14.667, 3.559, 15.013], [-14.866, 1.083, 15.437], [-15.67, -1.223, 15.583], [-9.66, 6.946, 15.186], [-16.101, 9.47, 15.473], [-15.579, 7.13, 16.26], [-16.577, 4.779, 15.927], [-17.098, 2.201, 15.711], [-17.965, -0.258, 15.622], [-10.181, 1.97, 15.066], [-9.569, -0.418, 15.448], [-19.084, 5.431, 15.453], [-19.407, 3.004, 15.571], [-14.535, 11.473, 15.584], [-6.859, 4.917, 17.378], [-9.142, 5.542, 17.171], [-10.22, 3.367, 17.311], [-11.047, 1.092, 17.218], [-11.598, -1.216, 17.279], [-12.328, -3.495, 17.252], [-11.315, 8.862, 17.37], [-11.339, 6.346, 17.034], [-12.564, 4.199, 17.244], [-13.389, 1.925, 17.471], [-13.917, -0.443, 17.242], [-14.746, -2.76, 17.331], [-13.821, 9.718, 17.205], [-13.446, 7.343, 17.099], [-14.754, 5.179, 17.331], [-15.618, 2.893, 17.369], [-16.335, 0.468, 17.362], [-16.116, 10.784, 17.448], [-16.942, 8.529, 17.498], [-17.568, 6.168, 17.46], [-18.168, 3.756, 17.443], [-18.771, 1.319, 17.363], [-8.612, 4.199, 19.192], [-11.043, 5.054, 19.192], [-11.737, 2.732, 19.192], [-12.43, 0.409, 19.192], [-13.124, -1.914, 19.192], [-13.818, -4.237, 19.192], [-12.78, 8.233, 19.192], [-13.474, 5.91, 19.192], [-14.167, 3.587, 19.192], [-14.861, 1.264, 19.192], [-15.555, -1.058, 19.192], [-10.349, 7.377, 19.192], [-15.211, 9.089, 19.192], [-15.904, 6.766, 19.192], [-16.598, 4.443, 19.192], [-17.292, 2.12, 19.192], [-17.986, -0.203, 19.192], [-9.306, 1.876, 19.192], [-9.999, -0.447, 19.192], [-19.029, 5.299, 19.192], [-19.723, 2.976, 19.192], [-14.517, 11.412, 19.192], [-7.05, 4.932, 20.973], [-9.481, 5.788, 20.973], [-10.174, 3.465, 20.973], [-10.868, 1.142, 20.973], [-11.562, -1.181, 20.973], [-12.255, -3.504, 20.973], [-11.218, 8.967, 20.973], [-11.911, 6.644, 20.973], [-12.605, 4.321, 20.973], [-13.299, 1.998, 20.973], [-13.992, -0.325, 20.973], [-14.686, -2.648, 20.973], [-13.649, 9.823, 20.973], [-14.342, 7.5, 20.973], [-15.036, 5.177, 20.973], [-15.73, 2.854, 20.973], [-16.423, 0.531, 20.973], [-16.079, 10.678, 20.973], [-16.773, 8.356, 20.973], [-17.467, 6.033, 20.973], [-18.16, 3.71, 20.973], [-18.854, 1.387, 20.973]]}, "structure_relaxed_by_DFT": {"cell_angstrom": [[-8.336, 8.069, 0.0], [-5.899, -10.759, 0.0], [0.0, 0.0, 26.473]], "elements": ["B", "B", "B", "B", "B", "B", "B", "B", "Mg", "Mg", "Mg", "Mg", "B", "B", "B", "B", "B", "B", "B", "B", "Mg", "Mg", "Mg", "Mg", "B", "B", "B", "B", "B", "B", "B", "B", "Mg", "Mg", "Mg", "Mg", "B", "B", "B", "B", "B", "B", "B", "B", "Mg", "Mg", "Mg", "Mg", "B", "B", "B", "B", "B", "B", "B", "B", "Mg", "Mg", "Mg", "Mg", "B", "B", "B", "B", "B", "B", "B", "B", "Mg", "Mg", "Mg", "Mg", "B", "B", "B", "B", "B", "B", "B", "B", "Mg", "Mg", "Mg", "Mg", "B", "B", "B", "B", "B", "B", "B", "B", "Mg", "Mg", "Mg", "Mg", "B", "B", "B", "B", "B", "B", "B", "B", "Mg", "Mg", "Mg", "Mg", "B", "B", "B", "B", "B", "B", "B", "B", "Mg", "Mg", "Mg", "Mg", "Cu", "Cu", "Cu", "Cu", "Cu", "Cu", "Cu", "Cu", "Cu", "Cu", "Cu", "Cu", "Cu", "Cu", "Cu", "Cu", "Cu", "Cu", "Cu", "Cu", "Cu", "Cu", "Cu", "Cu", "Cu", "Cu", "Cu", "Cu", "Cu", "Cu", "Cu", "Cu", "Cu", "Cu", "Cu", "Cu", "Cu", "Cu", "Cu", "Cu", "Cu", "Cu", "Cu", "Cu", "Cu", "Cu", "Cu", "Cu", "Cu", "Cu", "Cu", "Cu", "Cu", "Cu", "Cu", "Cu", "Cu", "Cu", "Cu", "Cu", "Cu", "Cu", "Cu", "Cu", "Cu", "Cu", "Cu", "Cu", "Cu", "Cu", "Cu", "Cu", "Cu", "Cu", "Cu", "Cu", "Cu", "Cu", "Cu", "Cu", "Cu", "Cu", "Cu", "Cu", "Cu", "Cu", "Cu", "Cu"], "positions_angstrom": [[-11.643, 0.269, 5.5], [-10.168, 2.958, 5.5], [-8.694, 5.648, 5.5], [-13.118, -2.421, 5.5], [-10.912, 1.603, 5.5], [-9.437, 4.292, 5.5], [-7.962, 6.982, 5.5], [-12.387, -1.087, 5.5], [-10.002, -5.012, 6.702], [-8.527, -2.322, 6.702], [-7.052, 0.368, 6.702], [-5.577, 3.057, 6.702], [-13.17, -1.524, 6.947], [-11.695, 1.165, 6.947], [-10.22, 3.855, 6.947], [-8.746, 6.545, 6.947], [-13.295, -3.206, 7.169], [-11.82, -0.516, 7.169], [-10.346, 2.174, 7.169], [-8.871, 4.863, 7.169], [-6.954, -4.934, 7.467], [-5.479, -2.244, 7.467], [-4.004, 0.446, 7.467], [-8.429, -7.623, 7.467], [-11.824, -4.011, 7.817], [-10.349, -1.322, 7.817], [-8.874, 1.368, 7.817], [-7.4, 4.058, 7.817], [-10.391, -3.049, 8.002], [-8.916, -0.36, 8.002], [-7.441, 2.33, 8.002], [-5.966, 5.02, 8.002], [-5.398, -7.536, 8.265], [-3.923, -4.846, 8.265], [-2.448, -2.156, 8.265], [-0.973, 0.534, 8.265], [-8.839, -3.9, 8.505], [-7.364, -1.21, 8.505], [-5.89, 1.48, 8.505], [-4.415, 4.169, 8.505], [-8.851, -5.642, 8.795], [-7.376, -2.953, 8.795], [-5.901, -0.263, 8.795], [-4.426, 2.427, 8.795], [-12.255, -2.027, 9.152], [-10.78, 0.662, 9.152], [-9.306, 3.352, 9.152], [-7.831, 6.042, 9.152], [-7.342, -6.469, 9.34], [-5.867, -3.78, 9.34], [-4.392, -1.09, 9.34], [-2.918, 1.6, 9.34], [-5.867, -5.529, 9.618], [-4.393, -2.839, 9.618], [-2.918, -0.149, 9.618], [-7.342, -8.218, 9.618], [-10.793, -4.582, 9.92], [-9.311, -1.891, 9.929], [-7.838, 0.799, 9.941], [-6.369, 3.482, 9.934], [-4.397, -6.331, 10.208], [-2.923, -3.639, 10.227], [-1.446, -0.949, 10.212], [-5.87, -9.018, 10.202], [-14.213, -2.706, 10.517], [-12.735, -0.015, 10.51], [-11.266, 2.675, 10.542], [-9.793, 5.365, 10.548], [-7.816, -4.465, 10.7], [-6.352, -1.766, 10.703], [-4.868, 0.92, 10.713], [-9.289, -7.156, 10.694], [-12.749, -3.502, 11.083], [-11.272, -0.814, 11.07], [-9.803, 1.877, 11.103], [-8.332, 4.57, 11.124], [-11.267, -2.581, 11.338], [-9.789, 0.105, 11.345], [-8.306, 2.806, 11.368], [-6.838, 5.496, 11.359], [-6.317, -7.022, 11.59], [-4.868, -4.32, 11.555], [-3.397, -1.626, 11.552], [-1.896, 1.056, 11.58], [-9.774, -3.404, 11.8], [-8.291, -0.717, 11.826], [-6.802, 1.983, 11.837], [-5.336, 4.669, 11.798], [-9.759, -5.168, 12.026], [-8.288, -2.472, 12.07], [-6.795, 0.229, 12.096], [-5.328, 2.904, 12.07], [-13.187, -1.47, 12.477], [-11.714, 1.177, 12.516], [-10.243, 3.856, 12.514], [-8.748, 6.584, 12.49], [-8.228, -6.003, 12.62], [-6.785, -3.294, 12.637], [-5.309, -0.581, 12.633], [-3.795, 2.092, 12.638], [-6.814, -5.008, 12.93], [-5.372, -2.294, 12.923], [-3.863, 0.364, 12.92], [-8.259, -7.72, 12.91], [-11.699, -4.067, 13.218], [-10.216, -1.425, 13.161], [-8.685, 1.24, 13.141], [-7.203, 3.956, 13.208], [-5.321, -5.824, 13.578], [-3.898, -3.065, 13.538], [-2.344, -0.388, 13.489], [-6.739, -8.485, 13.6], [-5.335, -7.522, 13.805], [-4.131, -4.648, 13.872], [-2.745, -1.941, 13.916], [-0.97, 0.561, 13.816], [-8.788, -4.056, 13.802], [-7.262, -1.325, 13.886], [-5.66, 1.356, 14.01], [-4.277, 4.067, 13.798], [-8.598, 3.853, 15.43], [-10.99, 4.484, 15.253], [-12.432, 2.119, 15.388], [-12.032, -0.304, 14.979], [-13.39, -2.407, 15.146], [-13.393, -4.813, 15.22], [-11.992, 8.023, 15.148], [-13.334, 5.797, 15.22], [-14.598, 3.593, 15.048], [-14.803, 1.117, 15.45], [-15.663, -1.197, 15.595], [-9.689, 6.965, 15.252], [-16.052, 9.442, 15.511], [-15.632, 7.051, 16.265], [-16.566, 4.725, 15.986], [-17.102, 2.192, 15.763], [-17.976, -0.244, 15.682], [-10.098, 2.01, 15.141], [-9.604, -0.391, 15.485], [-19.078, 5.415, 15.487], [-19.42, 2.983, 15.598], [-14.516, 11.467, 15.621], [-6.901, 4.916, 17.396], [-9.196, 5.578, 17.215], [-10.202, 3.372, 17.33], [-11.001, 1.086, 17.249], [-11.602, -1.218, 17.298], [-12.315, -3.505, 17.281], [-11.299, 8.868, 17.386], [-11.414, 6.376, 17.076], [-12.544, 4.192, 17.256], [-13.359, 1.915, 17.488], [-13.909, -0.436, 17.258], [-14.722, -2.741, 17.348], [-13.796, 9.738, 17.254], [-13.52, 7.378, 17.104], [-14.724, 5.157, 17.335], [-15.586, 2.872, 17.382], [-16.311, 0.47, 17.372], [-16.107, 10.759, 17.467], [-16.903, 8.501, 17.521], [-17.584, 6.154, 17.466], [-18.177, 3.749, 17.462], [-18.78, 1.331, 17.399], [-8.599, 4.186, 19.183], [-11.03, 5.042, 19.183], [-11.723, 2.719, 19.183], [-12.417, 0.396, 19.183], [-13.111, -1.927, 19.183], [-13.804, -4.25, 19.183], [-12.767, 8.221, 19.183], [-13.46, 5.898, 19.183], [-14.154, 3.575, 19.183], [-14.848, 1.252, 19.183], [-15.542, -1.071, 19.183], [-10.336, 7.365, 19.183], [-15.198, 9.077, 19.183], [-15.891, 6.754, 19.183], [-16.585, 4.431, 19.183], [-17.279, 2.108, 19.183], [-17.972, -0.215, 19.183], [-9.292, 1.863, 19.183], [-9.986, -0.46, 19.183], [-19.016, 5.287, 19.183], [-19.71, 2.964, 19.183], [-14.504, 11.4, 19.183], [-7.036, 4.92, 20.963], [-9.467, 5.776, 20.963], [-10.161, 3.453, 20.963], [-10.855, 1.13, 20.963], [-11.548, -1.193, 20.963], [-12.242, -3.516, 20.963], [-11.204, 8.954, 20.963], [-11.898, 6.632, 20.963], [-12.592, 4.309, 20.963], [-13.286, 1.986, 20.963], [-13.979, -0.337, 20.963], [-14.673, -2.66, 20.963], [-13.635, 9.81, 20.963], [-14.329, 7.487, 20.963], [-15.023, 5.164, 20.963], [-15.716, 2.842, 20.963], [-16.41, 0.518, 20.963], [-16.066, 10.666, 20.963], [-16.76, 8.343, 20.963], [-17.454, 6.02, 20.963], [-18.147, 3.697, 20.963], [-18.841, 1.374, 20.963]]}, "notes_on_the_results": {"warnings": ["The first layer's atoms have moved sideways against one another by 0.5 Å in rms, so that layer has turned or rearranged under the rest of the film, and the results are for that structure. In PET-MAD this placing takes 2.22 J/m² to part, against a median of 2.22 for all 16."]}, "run_times": ["search of a film's placings with PET-MAD (208 atoms): 223 s on 16 vCPUs (AMD EPYC).", "r²SCAN+rVV10 relaxation of a slab, 5 runs (88 to 208 atoms): 69 to 1,137 s each on 16 vCPUs (AMD EPYC)."]}